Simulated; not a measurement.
{"formula": "ScMo5", "space_group": "C2/m", "property": "relaxed structure and formation energy", "method": {"name": "r²SCAN", "program": "dft", "known_error": "On alloys and other crystals with few anions or none in our tests, it missed measured formation enthalpies by 0.05 eV per atom and volumes by 1.5% on average. Its competing phases and elements may have used any of our builds. Put on one zero, their energies agreed within 0.13 meV per atom in nine of ten, but about one magnetic run in fifty ended in another state."}, "notes": ["A learned potential took the relaxation's first steps, and DFT finished it. No distortion of lower symmetry was looked for, except any that an order of spins or orbitals brings, so the crystal may be unstable against one.", "The hull is built from a list of measured and predicted phases of these elements, in the same method. Most of those were relaxed by a learned potential and then loosely by DFT, which in a few left the potential's cell as it was.", "In our tests the cohesive energies of 22 transition metals missed by 0.4 eV per atom on average, and a compound carries its elements' errors in proportion.", "The states at the Fermi level are averaged over about 0.1 eV.", "A label such as Mo1 counts that element's sites, in the structure's order.", "The formation energy is relative to hcp Sc (ferromagnetic in r²SCAN, unlike the real metal; the moments lower that metal by about 40 meV per Sc atom) and bcc Mo."], "structure": {"cell": {"a": 10.158, "b": 3.178, "c": 6.367, "beta": 108.51}, "sites": [["Sc", "2a", 0, 0, 0], ["Mo", "2c", 0, 0, 0.5], ["Mo", "4i", 0.3266, 0, 0.1699], ["Mo", "4i", 0.3266, 0, 0.6558]], "relaxed_in": "r²SCAN", "before_relaxation": {"source": "a calculated one from the Alexandria database", "space_group": "C2/m", "cell": {"a": 10.191, "b": 3.188, "c": 6.393, "beta": 108.55}, "sites": [["Sc", "2a", 0, 0, 0], ["Mo", "2c", 0, 0, 0.5], ["Mo", "4i", 0.3271, 0, 0.1697], ["Mo", "4i", 0.3272, 0, 0.6568]]}}, "values": {"formation_energy_eV_per_atom": 0.043, "energy_above_hull_meV_per_atom": 43, "cohesive_energy_eV_per_atom": 5.32, "band_gap_eV": 0.0, "states_at_fermi_level_per_eV_per_atom": 0.64, "unenhanced_sommerfeld_coefficient_mJ_per_K2_per_mol_of_atoms": 1.5, "density_g_per_cm3": 8.94, "volume_Å3_per_atom": 16.24, "magnetic_order": "none", "dimensions_of_bonding": 3, "is_polar": false, "nearest_neighbours_Å": {"Mo–Mo": 2.63, "Sc–Mo": 2.82}, "neighbours": {"Sc": "12 Mo at 2.82 to 3.18 Å and 2 Sc at 3.18 Å", "Mo1": "12 Mo (8 at 2.77 to 2.78 and 4 at 3.15 to 3.18 Å) and 2 Sc at 3.18 Å", "Mo2": "11 Mo at 2.70 to 3.34 Å and 3 Sc (2 at 2.83 and 1 at 3.15 Å)", "Mo3": "12 Mo at 2.63 to 3.34 Å and 2 Sc at 2.82 Å"}, "lowest_mixture_of_other_formulas": [{"formula": "Mo", "share_of_atoms": 0.833}, {"formula": "Sc", "share_of_atoms": 0.167}], "energy_above_that_mixture_meV_per_atom": 43}, "notes_on_the_results": {"notes": ["Another structure of this formula, one from Alexandria in space group Cmmm, lies 21 meV per atom below the crystal. That structure has a formation energy of 0.022 eV per atom and 16.2 Å³ per atom, and is listed with 6 atoms in its primitive cell. On its own mesh of k-points, that structure's gap is zero in r²SCAN.", "No lower state came from starting with parallel spins."]}, "run_times": {"relaxation_and_ground_state": ["The learned potential PET-MAD, first guess at the structure, which DFT may not use (6 atoms): 11 s on 4 vCPUs (AMD EPYC).", "r²SCAN single point, 5 runs (6 atoms): from 8 s (108 k-points, spin-polarised) to 17 s (972 k-points) on 4 vCPUs, summing to 62 s.", "r²SCAN relaxation, 2 runs (6 atoms): 12 s (432 k-points, 6 steps) and 12 s (972 k-points, 3 steps) on 16 vCPUs (AMD EPYC).", "r²SCAN single point with band energies (6 atoms, 480 k-points, bands at 614 k-points): 11 s on 16 vCPUs (AMD EPYC).", "Together these used 14 vCPU-minutes."]}}